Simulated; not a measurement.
{"formula": "Hf2Pd", "space_group": "Fd-3m", "property": "Bader charges", "method": {"name": "r²SCAN, with Bader's analysis of the density", "program": "our DFT code", "known_error": "In our tests on over 100 crystals, our DFT code's and VASP's mean charges of an element differed by 0.01 e in the median, and by about 0.3 e at most, in perchlorates, where our DFT code's match a calculation with all the electrons."}, "notes": ["Sites are numbered by element in the order of the structure's list, and are given only where an element's atoms differ by 0.05 e or more.", "A Bader charge is not an oxidation state: in a salt it's usually smaller, and in an alloy it also counts how the atoms share the space.", "Our own script averages the atoms' charges, and gives any maximum of the density on a bond between two like atoms of a non-metal or metalloid to those atoms.", "Electrons between the atoms, as in an electride, count as an atom's unless the density has a maximum there.", "The values leave out spin–orbit coupling.", "The remaining notes are on the crystal's structure and ground state.", "A real form can lie above another if it is made at high pressure or temperature. DFT can also misrank two forms, as r²SCAN puts rutile above anatase, and hcp Co above bcc."], "structure": {"origin_choice": 2, "cell": {"a": 12.411}, "sites": [["Hf", "16c", 0, 0, 0], ["Hf", "48f", 0.439, 0.125, 0.125], ["Pd", "32e", 0.2196, 0.2196, 0.2196]], "relaxed_in": "r²SCAN", "starting_structure": "a calculated one from the Materials Project"}, "values": {"mean_charges_e": {"Hf": 1.1, "Pd": -2.2}, "charges_of_unlike_sites_e": {"Hf1": 1.44, "Hf2": 0.99}, "mean_basin_volumes_Å3": {"Hf": 17.4, "Pd": 25.0}}, "ground_state": {"method": "r²SCAN", "program": "our DFT code", "energy_above_hull_meV_per_atom": 68, "magnetic_order": "none"}, "notes_on_the_results": {"notes": ["The remaining notes are on the crystal's structure and ground state.", "The crystal lies 68 meV per atom above another structure of this formula, a measured one (COD 1522586) in space group I4/mmm."]}, "run_times": {"this_property": ["Our DFT code, r²SCAN single point with Bader charges (24 atoms, 6×6×6 k-mesh): 1.8 min on 4 vCPUs (Intel Xeon)."]}}